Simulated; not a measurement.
{"step": "AlClI2* → AlClI* + I*", "face": "γ-TiAl(110)", "about": "Part of a network of reactions for the thermal atomic layer deposition of TiAl on itself. The slab was cut from the crystal at rev-vdW-DF2's lattice (a = 2.808, c = 4.064 Å), and is 8.4 Å thick, with its lowest 57% of atoms held and Al outermost. Its indices are those of the usual four-atom cell, whose a is √2 times that one. In rev-vdW-DF2 it had the lowest surface energy, by only 1 to 3%, of 8 endings of 5 low-index faces that aren't polar, each in its smallest cell, at chemical potentials midway between those of the film's equilibria with its two neighbouring solids. In rev-vdW-DF2's tests of this slab with Cl, CO and an adatom, a finer k-mesh than the energies' moved an energy of adsorption by up to 0.02 eV (1.3%), a wider cell (where the site was the same) by 0.02 eV (1.4%), and more held layers by 0.09 eV (6.0%), where the percentages are of those energies' mean size. The film is taken to be this form of the crystal, though it may grow in another, or be amorphous. The clean slab has no moment in rev-vdW-DF2, but r²SCAN+rVV10 has a magnetic state that is 5 meV an atom lower, which isn't used.", "method": "Plane-wave PAW DFT in our DFT code. rev-vdW-DF2 made the structures and vibrations, from starts that learned potentials proposed, and r²SCAN+rVV10, optB88-vdW and RPBE are single points on those structures. optB88-vdW is close kin to rev-vdW-DF2, so their agreement shows little, and RPBE has no dispersion, so it binds large fragments too weakly. A star marks what is adsorbed. Each fragment is alone in its cell on a clean face, where a film that grows is crowded and rough. Energies are electronic, with no zero-point energy unless they say so. The slab is Al48Ti36, with its lowest 48 atoms held, in a cell of 1.37 nm² by 25 Å, with a dipole correction. Its k-mesh is 2×2 shifted for structures and 3×3 for energies, which are extrapolated from a Gaussian smearing of 0.2 eV. Each energy had a search for lower electronic states. rev-vdW-DF2's also tested for a magnet, and the other methods have spin only where it found one. Wavenumbers are with the slab held still, so by the reduced mass the stretch of a bond to one of its atoms is too low, by up to about half where that atom is much the lighter. Reactants and products are each at their lowest found, and apart, from runs that aren't among those timed here. Free molecules and solids were relaxed in rev-vdW-DF2 too, in cells and meshes of their own, and each method has one cutoff for them and the slab. Atoms count as bonded within 1.22 times the sum of their covalent radii plus 0.1 Å, and hollows of different stacking aren't told apart.", "search": "The learned potential PET-MAD began 18 scans and 40 guesses with the bonds half made, and refined the lowest, which it also tried at 24 other places. Another learned potential climbed from 32 copies of the lowest tops. DFT tried 3 of the lowest paths, and a lower one may exist. Moves between sites and conformers are taken to be faster than the step. One calculator jumped between all these structures, which is the likely cause of any warning on its trajectory's energy.", "known_errors": ["Against 15 barriers of small molecules on Ru, Rh, Ir and NiAl, derived from measurements (three are those of functionals that match molecular beams, one of them RPBE), the mean absolute error was 0.41 eV (46% of the mean size) in rev-vdW-DF2, 0.50 (55%) in r²SCAN+rVV10, 0.35 (39%) in optB88-vdW and 0.16 (18%) in RPBE. On average rev-vdW-DF2 put the 7 from the gas 0.56 eV (77%) too low, the 5 splittings on the surface 0.29 eV (31%) too low and the 3 recombinations 0.28 eV (22%) too high. In rev-vdW-DF2, 29 differences between them of over 0.2 eV (0.87 on average) were 58% off, and 86% had the right sign. So rev-vdW-DF2 missed our pass mark (0.2 eV and 25%, with differences under 50% off and 85% right in sign). RPBE met it. Trends between faces are barely tested. No measured case had a halogen, a precursor or a large ligand, or was on Mo or a silicide.", "In all 26 whole reactions that were checked against tabulated enthalpies (of metal halides, carbonyls and RuO₄), all four methods put the way from the gaseous precursor to the film too far uphill, by a mean 1.6 to 1.9 eV a molecule (47% to 57% of the mean size). Their spread doesn't show this error, and how it's shared among the steps is unknown.", "A random 162 steps were searched again on PET-MAD alone, about three times as hard and from another seed. In rev-vdW-DF2 its top was over 0.1 eV lower (about 14% of a typical barrier) in 24, and that much higher in 11. Only 10 of the lower ones were converged saddles that lead to the products, and those were at most 0.5 eV lower.", "As a test of the program alone, VASP made r²SCAN+rVV10 single points on the same structures for 1099 steps of smaller fragments without spin. Its barriers differed from our DFT code's by a mean 0.004 eV (0.6% of their mean size), and by at most 0.03."], "outcome": "In DFT a rough band between a minimum of the reactants and one of the products showed no saddle above both, so the top is the highest minimum on it.", "top_above_the_reactants_eV": {"rev-vdW-DF2": 0.04, "r²SCAN+rVV10": 0.05, "optB88-vdW": 0.04, "RPBE": 0.04, "range": "0.01 eV, of values near zero (0.01 eV without RPBE)"}, "top_above_the_free_molecule_eV": {"rev-vdW-DF2": -2.2, "r²SCAN+rVV10": -2.3, "optB88-vdW": -2.17, "RPBE": -1.26, "range": "1.04 eV, 52% of their mean size (0.13 eV without RPBE)", "signs": "agree"}, "reaction_energy_eV": {"rev-vdW-DF2": 0.01, "r²SCAN+rVV10": 0.02, "optB88-vdW": 0.01, "RPBE": -0.07, "range": "0.09 eV, of values near zero (0.01 eV without RPBE)", "signs": "too near zero to tell"}, "rates": {"about": "By transition-state theory, at kT/h over the highest in free energy of the top and the two sides, with no tunnelling, diffusion or count of equivalent paths. Where two fragments meet, a constant is per site, and is to be multiplied by both coverages. The adsorbate's atoms vibrate harmonically on a rigid slab, with imaginary modes and those under 50 cm⁻¹ raised to that, which understates the entropy of what is loosely bound.", "°C": [200, 300, 400], "forward": {"rev-vdW-DF2_zero_point_change_to_the_top_eV": 0.0, "rev-vdW-DF2_prefactor_over_the_top_at_300_°C_per_s": "1.5e+13", "log10_rate_constant_per_s": {"rev-vdW-DF2": [12.7, 12.9, 13.0], "r²SCAN+rVV10": [12.6, 12.8, 12.9], "optB88-vdW": [12.6, 12.8, 12.9], "RPBE": [12.6, 12.8, 12.9], "range": [0.1, 0.1, 0.1], "range_without_RPBE": [0.1, 0.1, 0.1]}}, "backward": {"rev-vdW-DF2_zero_point_change_to_the_top_eV": 0.0, "rev-vdW-DF2_prefactor_over_the_top_at_300_°C_per_s": "6.8e+12", "log10_rate_constant_per_s": {"rev-vdW-DF2": [12.4, 12.6, 12.7], "r²SCAN+rVV10": [12.4, 12.6, 12.7], "optB88-vdW": [12.4, 12.5, 12.6], "RPBE": [11.6, 11.8, 12.1], "range": [0.8, 0.8, 0.6], "range_without_RPBE": [0.0, 0.1, 0.1]}}, "from_the_gas": {"about": "Of an ideal gas that is trapped at every collision, and then either leaves or takes this step, on 15 sites a nm².", "collisions_per_site_and_s_at_10_Pa": [4500.0, 4100.0, 3800.0], "log10_chance_per_collision": {"rev-vdW-DF2": [0.0, 0.0, 0.0], "r²SCAN+rVV10": [0.0, 0.0, 0.0], "optB88-vdW": [0.0, 0.0, 0.0], "RPBE": [0.0, 0.0, 0.0], "range": [0.0, 0.0, 0.0], "range_without_RPBE": [0.0, 0.0, 0.0]}}}, "in_rev-vdW-DF2": {"apart": {"AlClI2*": "Al to 4 Al and 1 Ti; Cl to 1 Al; I to 1 Al (×2)", "AlClI*": "Al to 4 Al and 1 Ti; Cl to 1 Al; I to 1 Al", "I*": "I to 2 Al"}, "along_the_path": {"before": {"eV_against_the_top_on_the_structures_mesh": 0.0, "parting_Al1–I4_Å": 2.89, "bonded": "Al to 4 Al and 1 Ti; Cl to 1 Al; I to 1 Al (×2)"}, "top": {"eV_against_the_top_on_the_structures_mesh": 0.0, "parting_Al1–I4_Å": 2.89, "bonded": "Al to 4 Al and 1 Ti; Cl to 1 Al; I to 1 Al (×2)"}, "after": {"eV_against_the_top_on_the_structures_mesh": -0.08, "parting_Al1–I4_Å": 3.8, "bonded": "Al to 4 Al and 1 Ti; Cl to 1 Al; I to 1 Al; I to 2 Al"}}, "at_the_top": {"bonds_to_the_slab_Å": {"Al1–Ti(s)": [2.65], "Al1–Al(s)": [2.77, 2.86, 2.88, 3.02], "Cl2–Al(s)": [2.48], "I3–Al(s)": [3.0], "I4–Al(s)": [2.8]}, "own_bonds_Å": {"Al1–Cl2": 2.31, "Al1–I3": 2.67, "Al1–I4": 2.89}, "bader_charge_e": -1.27, "bader_charges_e": {"Al1": 0.96, "Cl2": -0.87, "I3": -0.69, "I4": -0.68}, "work_function_eV": {"clean": 4.29, "with_it": 4.7}, "d_band_centre_of_the_bonded_atoms_when_clean_eV": 1.13, "largest_move_of_a_slab_atom_Å": 0.14, "wavenumbers_cm-1": "16 24 33 59 81 85 98 134 137 186 300 331", "structure_Å": "Al1 0.00 0.00 1.41; Cl2 -1.24 1.63 2.49; I3 2.13 -0.41 2.97; I4 -1.63 -1.99 2.72; Ti(s) 0.08 0.15 -1.23; Al(s) -2.07 -1.26 0.06; Al(s) 2.24 -1.24 0.09; Al(s) -2.00 1.59 0.13; Al(s) 2.16 1.57 -0.01"}}, "notes": ["No barrier was sought between the gas and its adsorbed state."], "run_times": ["a search for a fragment's poses with the learned potential PET-MAD (88 atoms): 208 s on 16 vCPUs (AMD EPYC).", "a search for a step's saddles with the learned potential PET-MAD (88 atoms): 836 s on 16 vCPUs (Intel Xeon).", "rev-vdW-DF2 search for a saddle and its ends in our DFT code, with the learned potential PET-MAD choosing the steps, 2 runs (88 atoms): 415 to 1,281 s each on 16 vCPUs (Intel Xeon).", "rev-vdW-DF2 relaxation of a slab in our DFT code (84 atoms): 24 s on 16 vCPUs (AMD EPYC).", "rev-vdW-DF2 single point on a slab in our DFT code, with a search for lower electronic states, 3 runs (84 to 88 atoms): 22 to 260 s each on 16 vCPUs (AMD EPYC).", "r²SCAN+rVV10 single point on a slab in our DFT code, with a search for lower electronic states, 2 runs (84 to 88 atoms): 85 to 287 s each on 16 vCPUs (AMD EPYC, Intel Xeon).", "optB88-vdW single point on a slab in our DFT code, with a search for lower electronic states, 2 runs (84 to 88 atoms): 35 to 46 s each on 16 vCPUs (AMD EPYC).", "RPBE single point on a slab in our DFT code, with a search for lower electronic states, 2 runs (84 to 88 atoms): 26 to 30 s each on 16 vCPUs (AMD EPYC).", "searches for saddles and their ends with a learned potential, and not DFT (88 atoms): 21 s on one shared H100.", "rev-vdW-DF2 force constants of an adsorbate by finite differences in our DFT code (88 atoms): 411 s on 16 vCPUs (Intel Xeon)."]}